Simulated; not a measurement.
{"series": "O (between the sites) paired with another guest in fcc-Co", "what_changes": "the other guest", "about": "These values are gathered from the members' own records, and the series may have further members that aren't given here. A pair of members is compared in the methods that have both. The methods disagree on it if two put it in opposite orders, each by more than any stated margin, and it's otherwise too close to tell if one is within that margin. Signs are counted likewise. A percentage is null where the mean size is within the margin. Agreement between methods doesn't show that they're right.", "quantities": [{"quantity": "the greatest binding energy among the forms calculated, positive where the two attract, in eV", "methods_and_checks": ["Plane-wave PAW DFT in VASP 6.6.1, at 0 K and with no zero-point energy, in one periodic supercell of the ideal crystal. The learned potential PET-MAD proposed starts, and r²SCAN relaxed them. PBEsol and RPBE are single points on those structures, scaled to each one's own volume, and might themselves prefer others. All three share r²SCAN's corrections for a denser k-mesh and for elastic images. Against five measured pairs of substitutional metals in Cu and Ag, r²SCAN's mean error is 0.03 eV (29%), and it missed our mark on their differences, so close members may be out of order. It binds six measured pairs with interstitial guests in Nb and Ta 8 to 80% too weakly, which met our mark for two interstitials, and missed it for an interstitial with a substitutional guest. Compounds haven't been checked. In three tests in Al and Cu, a larger cell moved r²SCAN's values by 0.001 to 0.08 eV (2 to 60%). r²SCAN overstates cobalt's moment, which may shift these energies. In this host it often binds close pairs with C or N far more strongly than the other two methods, by enough to change the sign."], "members": [{"member": "C (between the sites)", "note": "r²SCAN's are 2.58 Å apart. Its own record lists doubts.", "r²SCAN": 0.034, "PBEsol": -0.047, "RPBE": -0.027}, {"member": "Cu (in place of Co)", "note": "r²SCAN's are 3.05 Å apart. Its own record lists doubts.", "r²SCAN": 0.051, "PBEsol": 0.066, "RPBE": 0.072}, {"member": "F (off-centre in a vacancy of Co)", "note": "r²SCAN's are 2.43 Å apart. Its own record lists doubts.", "r²SCAN": 1.232, "PBEsol": 1.159, "RPBE": 1.038}, {"member": "H (between the sites)", "note": "r²SCAN's are 2.52 Å apart. Its own record lists doubts.", "r²SCAN": 0.038, "PBEsol": -0.01, "RPBE": 0.013}, {"member": "Mn (in place of Co)", "note": "r²SCAN's are 1.94 Å apart. Its own record lists doubts.", "r²SCAN": 0.287, "PBEsol": 0.3, "RPBE": 0.221}, {"member": "N (between the sites)", "note": "r²SCAN's are 2.54 Å apart. Its own record lists doubts.", "r²SCAN": 0.165, "PBEsol": -0.048, "RPBE": -0.02}, {"member": "O (between the sites)", "note": "r²SCAN's are 2.46 Å apart. Its own record lists doubts.", "r²SCAN": 0.449, "PBEsol": 0.161, "RPBE": 0.219}, {"member": "Ru (in place of Co)", "note": "r²SCAN's are 3.07 Å apart. Its own record lists doubts.", "r²SCAN": 0.005, "PBEsol": -0.002, "RPBE": -0.015}, {"member": "Ti (in place of Co)", "note": "r²SCAN's are 1.89 Å apart. Its own record lists doubts.", "r²SCAN": 0.906, "PBEsol": 0.738, "RPBE": 0.813}], "agreement": {"margin": 0.02, "all methods": {"on_each_member's_sign": {"agree": 5, "disagree": 2, "too_close_to_tell": 2}, "on_each_pair's_order": {"agree": 26, "disagree": 5, "too_close_to_tell": 5}}, "PBEsol against r²SCAN": {"on_each_member's_sign": {"agree": 5, "disagree": 2, "too_close_to_tell": 2}, "on_each_pair's_order": {"agree": 26, "disagree": 5, "too_close_to_tell": 5}, "mean_difference": -0.0944, "mean_absolute_difference_as_percent_of_the_mean_size": 28.6, "mean_absolute_difference_in_changes_between_members_as_percent_of_their_mean_size": 26.2}, "RPBE against r²SCAN": {"on_each_member's_sign": {"agree": 5, "disagree": 1, "too_close_to_tell": 3}, "on_each_pair's_order": {"agree": 27, "disagree": 2, "too_close_to_tell": 7}, "mean_difference": -0.0948, "mean_absolute_difference_as_percent_of_the_mean_size": 28.3, "mean_absolute_difference_in_changes_between_members_as_percent_of_their_mean_size": 21.9}}}, {"quantity": "the binding energy of the closest form calculated (r²SCAN's lowest of any within 0.15 Å of the least distance), positive where the two attract, in eV", "methods_and_checks": ["Plane-wave PAW DFT in VASP 6.6.1, at 0 K and with no zero-point energy, in one periodic supercell of the ideal crystal. The learned potential PET-MAD proposed starts, and r²SCAN relaxed them. PBEsol and RPBE are single points on those structures, scaled to each one's own volume, and might themselves prefer others. All three share r²SCAN's corrections for a denser k-mesh and for elastic images. Against five measured pairs of substitutional metals in Cu and Ag, r²SCAN's mean error is 0.03 eV (29%), and it missed our mark on their differences, so close members may be out of order. It binds six measured pairs with interstitial guests in Nb and Ta 8 to 80% too weakly, which met our mark for two interstitials, and missed it for an interstitial with a substitutional guest. Compounds haven't been checked. In three tests in Al and Cu, a larger cell moved r²SCAN's values by 0.001 to 0.08 eV (2 to 60%). r²SCAN overstates cobalt's moment, which may shift these energies. In this host it often binds close pairs with C or N far more strongly than the other two methods, by enough to change the sign."], "members": [{"member": "C (between the sites)", "note": "r²SCAN's are 2.58 Å apart. Its own record lists doubts.", "r²SCAN": 0.034, "PBEsol": -0.192, "RPBE": -0.138}, {"member": "Cu (in place of Co)", "note": "r²SCAN's are 2.00 Å apart. Its own record lists doubts.", "r²SCAN": -0.016, "PBEsol": -0.158, "RPBE": -0.096}, {"member": "F (off-centre in a vacancy of Co)", "note": "r²SCAN's are 2.43 Å apart. Its own record lists doubts.", "r²SCAN": 1.232, "PBEsol": 1.159, "RPBE": 1.038}, {"member": "H (between the sites)", "note": "r²SCAN's are 2.52 Å apart. Its own record lists doubts.", "r²SCAN": 0.038, "PBEsol": -0.018, "RPBE": 0.013}, {"member": "Mn (in place of Co)", "note": "r²SCAN's are 1.94 Å apart. Its own record lists doubts.", "r²SCAN": 0.287, "PBEsol": 0.3, "RPBE": 0.221}, {"member": "N (between the sites)", "note": "r²SCAN's are 2.54 Å apart. Its own record lists doubts.", "r²SCAN": 0.165, "PBEsol": -0.183, "RPBE": -0.084}, {"member": "O (between the sites)", "note": "r²SCAN's are 2.46 Å apart. Its own record lists doubts.", "r²SCAN": 0.449, "PBEsol": 0.161, "RPBE": 0.219}, {"member": "Ru (in place of Co)", "note": "r²SCAN's are 2.03 Å apart. Its own record lists doubts.", "r²SCAN": -0.274, "PBEsol": -0.111, "RPBE": -0.195}, {"member": "Ti (in place of Co)", "note": "r²SCAN's are 1.89 Å apart. Its own record lists doubts.", "r²SCAN": 0.906, "PBEsol": 0.738, "RPBE": 0.813}], "agreement": {"margin": 0.02, "all methods": {"on_each_member's_sign": {"agree": 5, "disagree": 2, "too_close_to_tell": 2}, "on_each_pair's_order": {"agree": 27, "disagree": 7, "too_close_to_tell": 2}}, "PBEsol against r²SCAN": {"on_each_member's_sign": {"agree": 5, "disagree": 2, "too_close_to_tell": 2}, "on_each_pair's_order": {"agree": 27, "disagree": 7, "too_close_to_tell": 2}, "mean_difference": -0.125, "mean_absolute_difference_as_percent_of_the_mean_size": 43.4, "mean_absolute_difference_in_changes_between_members_as_percent_of_their_mean_size": 34.3}, "RPBE against r²SCAN": {"on_each_member's_sign": {"agree": 5, "disagree": 2, "too_close_to_tell": 2}, "on_each_pair's_order": {"agree": 31, "disagree": 2, "too_close_to_tell": 3}, "mean_difference": -0.114, "mean_absolute_difference_as_percent_of_the_mean_size": 34.9, "mean_absolute_difference_in_changes_between_members_as_percent_of_their_mean_size": 23.1}}}]}